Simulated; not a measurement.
{"formula": "Sb", "space_group": "R-3m", "property": "the elastic constants, and the bulk, shear and Young's moduli", "method": {"name": "small strains, starting from the crystal as relaxed in AM05", "program": "VASP 6.6.1", "run_in": "AM05", "as_run": ["VASP strained the relaxed crystal, in AM05."], "by_quantity": ["bulk modulus: AM05, Hill's mean"], "in_general": "The cell is strained slightly along each independent direction, its atoms are relaxed, and the elastic constants are read from the stresses, in the ground state's own method and magnetic order. The moduli are Hill's means for a dense polycrystal at 0 K. They say how a perfect crystal gives at first, and nothing of when it yields or breaks. Our DFT code, VASP or ABINIT gives the forces and stresses, and our own scripts fit the constants to them. Outside our DFT code they also relax the atoms, and they correct VASP's stress for its cutoff."}, "notes": ["VASP strained the relaxed crystal, in AM05."], "caution": "Some of these results are doubtful; see the notes after them.", "values": {"bulk_modulus_in_GPa": 41, "shear_modulus_in_GPa": 29, "Young's_modulus_in_GPa": 71}, "structure": {"cell": {"a": 4.326, "c": 11.132}, "sites": [["Sb", "6c", 0, 0, 0.2346]], "relaxed_in": "AM05", "starting_structure": "a measured one from the Crystallography Open Database"}, "notes_on_the_results": {"notes": ["Elastic constants in GPa (atoms relaxed under strains of about 1%, x along a and y in the plane of a and b): C₁₁ = 101, C₁₂ = 23.5, C₁₃ = 23.4, C₃₃ = 46.6, C₄₄ = 38.7, C₁₄ = −22.2.", "A polycrystal, by Hill's mean: bulk modulus 40.5 GPa, shear modulus 29.4 GPa, Young's modulus 71.1 GPa, Poisson's ratio 0.21. The crystal is so anisotropic that the mean is only a rough guide, since Reuss's and Voigt's bounds put the shear modulus between 23.8 and 35.0 GPa."]}, "run_times": {"this_calculation": ["The learned potential PET-OMat, finite-difference Hessian to precondition DFT's relaxation, 4 runs (2 atoms): 7 to 8 s each on 4 vCPUs (Intel Xeon), summing to 31 s.", "VASP, AM05 relaxation in a fixed cell for the elastic constants, 4 runs (2 atoms, 19×19×19 k-mesh): from 5.9 min (3 steps) to 12 min (4 steps) on 16 vCPUs, summing to 34 min.", "Together these used 9.2 vCPU-hours."]}}